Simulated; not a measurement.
{"formula": "CdGaBO4", "space_group": "I-4", "property": "orbital make-up of the electronic states", "method": {"name": "r²SCAN, with Löwdin's projections of the states", "program": "our DFT code", "known_error": "In our tests on 61 crystals, our DFT code and VASP agreed within 0.05 eV on a centre and 1 point on a share nine times in ten, but another choice of orbitals often changes a share by 10 to 60% of itself, and typically moves a centre by 0.1 eV, or by 0.3 for an early metal's d and 0.7 for a metal's p."}, "notes": ["Our DFT code projects the states on free atoms' orbitals, made orthogonal by Löwdin's method, and our own script averages over energy, so counts and shares are approximate.", "A shell's centre is the mean energy of the middle 80% of its filled states, over all its element's atoms, and its marks are the means around their 10% and 90% points. Its count includes its share of the bonds, so a formally empty shell has one too.", "What a shell has below the lowest energy that is counted, as in the 2s bands of N, O and F, is left out, so its count can be short.", "In our tests against measurement (in arXiv:1505.05245 and arXiv:2007.11150), r²SCAN put the d states of Zn and Cd 1.6 to 3.2 eV too high.", "Energies are from the valence-band top, and states are counted down to −12 eV, or −17 for Cd 4d and Ga 4s. A shell may have gaps between its marks, so its centre is a mean and needn't be a level. Weight in a distant band can pull a mark far out, and the centre too.", "The shares of the highest filled and the lowest empty state are means over any states that are degenerate with them. Those within 0.3 eV can differ, since a flatter band nearby can outweigh that state.", "The remaining notes are on the crystal's structure and ground state.", "The gap in r²SCAN is typically 20 to 30% too narrow, by our tests."], "caution": "Some of these results are doubtful; see the notes after them.", "structure": {"cell": {"a": 4.828, "c": 7.043}, "sites": [["Cd", "2a", 0, 0, 0], ["Ga", "2b", 0, 0, 0.5], ["B", "2c", 0, 0.5, 0.25], ["O", "8g", 0.1482, 0.2894, 0.3633]], "relaxed_in": "r²SCAN", "starting_structure": "a calculated one, made by putting other elements into a structure from the Materials Project or the Crystallography Open Database and relaxing it with the learned potential PET-OMat"}, "values": {"filled_shells": {"Cd 4d": {"electrons_per_atom": 9.9, "centre_eV": -6.15, "lower_mark_eV": -6.8, "upper_mark_eV": -4.1}, "Ga 4s": {"electrons_per_atom": 0.5, "centre_eV": -6.2, "lower_mark_eV": -7.6, "upper_mark_eV": -2.7}, "Ga 4p": {"electrons_per_atom": 0.8, "centre_eV": -3.84, "lower_mark_eV": -6.5, "upper_mark_eV": -1.4}, "B 2p": {"electrons_per_atom": 1.0, "centre_eV": -4.8, "lower_mark_eV": -6.8, "upper_mark_eV": -2.9}, "O 2p": {"electrons_per_atom": 5.0, "centre_eV": -2.54, "lower_mark_eV": -6.4, "upper_mark_eV": -0.3}}, "shares_within_0.3_eV_of_the_valence_band_top_percent": {"O 2p": 92, "Cd 4d": 5, "the rest": 2}, "shares_within_0.3_eV_of_the_conduction_band_bottom_percent": {"Ga 4s": 15, "O 2p": 8, "Ga 4p": 1, "the rest": 75}, "shares_of_the_highest_filled_state_percent": {"O 2p": 91, "Cd 4d": 6, "the rest": 2}, "shares_of_the_lowest_empty_state_percent": {"Ga 4s": 16, "O 2p": 4, "the rest": 79}}, "ground_state": {"method": "r²SCAN", "program": "our DFT code", "energy_above_hull_meV_per_atom": 9, "magnetic_order": "none"}, "notes_on_the_results": {"notes": ["The rest of the states lies in shells that aren't named, such as most elements' outer s, or in no orbital, as between the atoms. At the conduction-band bottom it is so large that the named shells are a poor description. Most metals' empty p shells aren't projected on, so their neighbours' counts and shares take in part of that weight."]}, "run_times": {"this_property": ["Our DFT code, r²SCAN single point with density of states (7 atoms, 7×7×7 k-mesh, 16×16×16 k-mesh for the density of states): 19 s on 16 vCPUs (Intel Xeon)."]}}